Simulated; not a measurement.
{"formula": "Na3LaU2S6", "space_group": "C2/m", "property": "magnetic ordering temperature, exchange couplings and magnons", "method": {"name": "r²SCAN linear response, with a classical Monte Carlo", "program": "The DFT code and UppASD 6.0.2", "known_error": "Our tests had too few crystals with such spins to give its error."}, "notes": ["These values belong to the calculated collinear order, which may well not be the real one, and another order would have others.", "The spins are turned slightly, with all the electrons free to relax, and the energy is mapped on E = −Σ J e·e over pairs of unit vectors, so a positive J favours parallel spins.", "The response is on a k-mesh of 125 points, with 132 empty bands and a smearing of 0.05 eV.", "The Curie–Weiss temperature is much rougher than an ordering temperature, and can have the wrong sign where couplings compete.", "With the same couplings, quantum spins S would have mean-field and Curie–Weiss temperatures (S + 1)/S times as large as these classical ones.", "The remaining notes are on the crystal's structure and ground state.", "A partly filled 5f shell has several states in r²SCAN, and a calculation can end in one that is up to 0.1 eV per atom above the lowest, with another gap and another ranking of the magnetic orders.", "The ground state's moments on uranium are the spins alone, without the orbital moments that spin–orbit coupling brings. The real moments on uranium, and their order, may be quite different, or they may vanish.", "r²SCAN puts the filled 5f levels of uranium too high and the empty ones too low, so the real gap may be much wider than r²SCAN's.", "r²SCAN can choose the wrong magnetic order, or give one to a crystal that really has none."], "caution": "Some of these results are doubtful; see the notes after them.", "values": {"curie_temperature_K": null}, "structure": {"cell": {"a": 7.17, "b": 12.418, "c": 7.053, "beta": 109.91}, "sites": [["Na", "2a", 0, 0, 0], ["Na", "4g", 0, 0.3337, 0], ["La", "2d", 0, 0.5, 0.5], ["U", "4h", 0, 0.1667, 0.5], ["S", "4i", 0.2374, 0, 0.7349], ["S", "8j", 0.2519, 0.1702, 0.2652]], "relaxed_in": "r²SCAN", "starting_structure": "a calculated one from the Alexandria database"}, "ground_state": {"method": "r²SCAN", "program": "dft", "energy_above_hull_meV_per_atom": 6, "magnetic_order": "ferromagnetic", "kind_of_order_is_decided_in_this_method": false}, "notes_on_the_results": {"notes": ["Because of the f moments of U, none of the figures below is given as a value.", "In this calculation it is an insulator, with a gap of 0.17 eV. That is judged on a k-mesh, between whose points so narrow a gap may close. Its spins are U 3.00 μB, with what they induce around them. Spin–orbit coupling is left out, and the functional describes the f moments of U badly, so what follows may be far from the truth.", "The chief couplings in meV, each with the first atom's number of such neighbours: U–U +11.2 (1 at 4.14 Å), +7.7 (2 at 4.14 Å), −0.6 (2 at 7.17 Å), +0.1 (4 at 7.17 Å), +0.16 (3 at 8.28 Å), +0.08 (4 at 9.16 Å), +0.03 (4 at 9.16 Å).", "All of one atom's couplings add up to: U +26.7 meV. The model fades them out between 7 and 14 Å, and each sum is of the faded ones, though the chief couplings are given whole.", "In the model this order is stable against every small turn, so no spiral, canting or other order lies lower.", "In a classical Monte Carlo (UppASD) it orders at 48 K, against 103 K in mean field. The Curie–Weiss temperature is +103 K for these classical spins.", "Magnons, by UppASD's linear spin-wave theory without anisotropy: their band is 37 meV wide, and the stiffness D of ħω = Dq² is 33 meV Å², the geometric mean of three principal values that run from 6.9 to 99. That is an exchange stiffness A of 0.27 pJ/m.", "The remaining notes are on the crystal's structure and ground state.", "The magnetic order is undecided, since the lowest states are too close to rank with confidence.", "The magnetic order is in doubt, since the runs that ranked the orders may have filled the orbitals differently."]}, "run_times": {"this_property": ["r²SCAN single point (12 atoms, 60 k-points, spin-polarised, light settings): 5.5 min on 4 vCPUs (Intel Xeon).", "r²SCAN single point with exchange couplings (12 atoms, 5×5×5 k-mesh, spin-polarised): 8.8 min on 16 vCPUs (Intel Xeon).", "UppASD, classical Heisenberg Monte Carlo temperature scan with the model's ground state and spin waves (2 spins and 68 couplings per cell, supercells of some thousands of spins): 33 s on 16 vCPUs (AMD EPYC).", "Together these used 2.8 vCPU-hours."]}}